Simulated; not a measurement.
{"formula": "BaLaAuTe2S", "space_group": "Cmcm", "property": "orbital make-up of the electronic states", "method": {"name": "r²SCAN+rVV10, with Löwdin's projections of the states", "program": "our DFT code", "known_error": "In our tests on 61 crystals, our DFT code and VASP agreed within 0.05 eV on a centre and 1 point on a share nine times in ten, but another choice of orbitals often changes a share by 10 to 60% of itself, and typically moves a centre by 0.1 eV, or by 0.3 for an early metal's d and 0.7 for a metal's p."}, "notes": ["Our DFT code projects the states on free atoms' orbitals, made orthogonal by Löwdin's method, and our own script averages over energy, so counts and shares are approximate.", "A shell's centre is the mean energy of the middle 80% of its filled states, over all its element's atoms, and its marks are the means around their 10% and 90% points. Its count includes its share of the bonds, so a formally empty shell has one too.", "Energies are from the valence-band top, and states are counted down to −12 eV, or −17 for Ba 5p, La 5d, Te 5s, Te 5p and S 3p. A shell may have gaps between its marks, so its centre is a mean and needn't be a level. Weight in a distant band can pull a mark far out, and the centre too.", "The shares of the highest filled and the lowest empty state are means over any states that are degenerate with them. Those within 0.3 eV can differ, since a flatter band nearby can outweigh that state.", "The rest of the states lies in shells that aren't named, such as most elements' outer s, or in no orbital, as between the atoms. At the lowest empty state it is so large that the named shells are a poor description. Most metals' empty p shells aren't projected on, so their neighbours' counts and shares take in part of that weight.", "The empty d shell of Ba is projected on for the shares, and not for the counts.", "The d shells of Ba and La are wide enough to take in part of the neighbours' states, so their weight in the filled states can be too high.", "The f shell of La is empty in the free atom, so its count is mixed in from other states, and its weight in the filled states depends much on the projection.", "r²SCAN puts the empty f levels of La too low, so their share of the lowest empty states can be too high.", "These states are calculated without spin–orbit coupling, which would split Au 5d, Ba 5p and Te 5p.", "The remaining notes are on the crystal's structure and ground state.", "Without spin–orbit coupling, a narrow gap in r²SCAN+rVV10 of a compound of Sb, Te, Hg or Tl can be too wide as well as too narrow."], "values": {"filled_shells": {"Ba 5p": {"electrons_per_atom": 6.0, "centre_eV": -13.21, "lower_mark_eV": -13.6, "upper_mark_eV": -12.3}, "La 5d": {"electrons_per_atom": 1.9, "centre_eV": null, "lower_mark_eV": null, "upper_mark_eV": -1.0}, "La 4f": {"electrons_per_atom": 0.2, "centre_eV": -1.41, "lower_mark_eV": -4.0, "upper_mark_eV": -0.4}, "Au 5d": {"electrons_per_atom": 9.7, "centre_eV": -3.86, "lower_mark_eV": -4.8, "upper_mark_eV": -1.5}, "Te 5s": {"electrons_per_atom": 1.8, "centre_eV": -10.54, "lower_mark_eV": -11.2, "upper_mark_eV": -8.7}, "Te 5p": {"electrons_per_atom": 4.8, "centre_eV": -2.02, "lower_mark_eV": -4.3, "upper_mark_eV": -0.6}, "S 3p": {"electrons_per_atom": 4.9, "centre_eV": -3.13, "lower_mark_eV": -5.2, "upper_mark_eV": -1.1}}, "shares_within_0.3_eV_of_the_valence_band_top_percent": {"Te 5p": 57, "S 3p": 15, "Au 5d": 15, "La 4f": 6, "La 5d": 3, "Ba 5d": 1, "the rest": 4}, "shares_within_0.3_eV_of_the_conduction_band_bottom_percent": {"La 5d": 35, "Ba 5d": 22, "S 3p": 7, "Te 5p": 7, "La 4f": 6, "Au 5d": 4, "the rest": 20}, "shares_of_the_highest_filled_state_percent": {"Te 5p": 56, "S 3p": 20, "Au 5d": 15, "La 4f": 7, "the rest": 2}, "shares_of_the_lowest_empty_state_percent": {"Ba 5d": 21, "La 4f": 13, "S 3p": 7, "Te 5p": 5, "Au 5d": 2, "Te 5s": 1, "the rest": 51}}, "structure": {"cell": {"a": 4.458, "b": 14.866, "c": 10.985}, "sites": [["Ba", "4c", 0, 0.2761, 0.25], ["La", "4a", 0, 0, 0], ["Au", "4c", 0, 0.5256, 0.25], ["Te", "8f", 0, 0.3507, 0.5624], ["S", "4c", 0, 0.931, 0.25]], "relaxed_in": "r²SCAN+rVV10", "starting_structure": "a calculated one from the Open Quantum Materials Database"}, "ground_state": {"method": "r²SCAN+rVV10", "program": "our DFT code", "energy_above_hull_meV_per_atom": 52, "magnetic_order": "none"}, "notes_on_the_results": {"notes": ["Part of La 5d lies far down, among the s bands, which pull its lower mark down to −9.9 eV, and can pull its centre too, which comes out at −3.11 eV, so neither is given as a value.", "The highest energy at which Ba 5p holds most of the states is −13.03 eV, and the next band begins 0.30 eV above that."]}, "run_times": {"this_property": ["Our DFT code, r²SCAN+rVV10 single point with density of states, 2 runs (12 atoms, 108 k-points, 845-point k-mesh for the density of states): 44 to 70 s each on 16 vCPUs (AMD EPYC).", "Of these, the runs added for the analysis of the shells (methods run: r²SCAN+rVV10) used 12 vCPU-minutes.", "Of these, the runs added for the analysis of the band edges (methods run: r²SCAN+rVV10) used 19 vCPU-minutes.", "A calculation may also rest on runs that weren't added for it."]}}